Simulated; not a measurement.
{"formula": "Mg3NiIr2In3", "space_group": "P-62m", "property": "plasma frequency and Fermi velocity", "method": {"name": "r²SCAN", "program": "The DFT code and BoltzTraP2 26.3.1", "known_error": "In our tests on 28 metals, its plasma frequencies missed the measured ones by 13% in the median and were mostly too high, most of all in the magnets Fe and FeSn, at 1.7 and 2.6 times the measured."}, "notes": ["BoltzTraP2 interpolated the bands from 285 irreducible k-points. The sums over the Fermi surface are at 300 K, without spin–orbit coupling. The plasma frequency is Drude's, unscreened. All electrons are taken to have one mean free path λ, which isn't calculated. Correlations that make electrons heavier are left out."], "values": {"plasma_frequency_eV": 4.61, "rms_fermi_velocity_1e5_m_per_s": 5.98, "resistivity_times_mean_free_path_1e-16_ohm_m2": 15.1, "lowest_plasma_frequency_eV": 3.7, "highest_plasma_frequency_eV": 5.0, "resistivity_times_mean_free_path_along_best_axis_1e-16_ohm_m2": 13.8, "resistivity_times_mean_free_path_along_worst_axis_1e-16_ohm_m2": 18.6}, "structure": {"cell": {"a": 7.582, "c": 3.135}, "sites": [["Mg", "3f", 0.3912, 0, 0], ["Ni", "1a", 0, 0, 0], ["Ir", "2d", "1/3", "2/3", 0.5], ["In", "3g", 0.7234, 0, 0.5]], "relaxed_in": "r²SCAN", "starting_structure": "a calculated one from the Alexandria database"}, "ground_state": {"method": "r²SCAN", "program": "dft", "energy_above_hull_meV_per_atom": 73, "magnetic_order": "none"}, "notes_on_the_results": {"notes": ["The plasma frequency is 5.00 eV in the ab plane and 3.70 along c, with a root mean square of 4.61. On their own k-mesh, these sums have 0.39 states per eV and atom at the Fermi level.", "The resistivity times λ is 13.8 × 10⁻¹⁶ Ω m² in the ab plane and 18.6 along c, with a harmonic mean of 15.1."]}, "run_times": {"this_property": ["r²SCAN single point with band energies, 2 runs (9 atoms, 351 k-points): 23 s (bands at 56 k-points) and 33 s (bands at 132 k-points) on 4 vCPUs (AMD EPYC).", "r²SCAN single point with band energies, 3 runs (9 atoms, 351 k-points): from 17 s (bands at 285 k-points) to 25 s (bands at 320 k-points) on 16 vCPUs (AMD EPYC), summing to 63 s.", "BoltzTraP2, band interpolation and Boltzmann transport, 3 runs (9 atoms, 6 bands): from 6 s (56 irreducible k-points) to 10 s (285 irreducible k-points) on 4 vCPUs (AMD EPYC), summing to 24 s.", "Together these used 22 vCPU-minutes."]}}